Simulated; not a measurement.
{"formula": "CaO", "space_group": "Fm-3m", "property": "phonon-limited carrier mobility", "of": {"carriers": "holes"}, "method": {"name": "Iterated Boltzmann equation with all phonons and electron–phonon matrix elements in PBEsol at the structure given, dipoles and quadrupoles included, on bands that our own script fitted to HSE06's, with spin–orbit coupling in the bands but not in the permittivities", "program": "ABINIT 10.8.3, and our DFT code for HSE06's bands", "known_error": "It leaves out defects, dopants, polarons and two-phonon scattering, and in our tests ten mobilities of crystals without oxygen came out 0.7 to 3.2 times those measured, and those of KTaO₃'s and anatase's electrons, which lie in bands of d states, five and eight times."}, "notes": ["The remaining notes are on the crystal's structure and ground state.", "The gap in r²SCAN is typically 20 to 30% too narrow, by our tests."], "caution": "Some of these results are doubtful; see the notes after them.", "structure": {"cell": {"a": 4.795}, "sites": [["Ca", "4a", 0, 0, 0], ["O", "4b", 0.5, 0.5, 0.5]], "relaxed_in": "r²SCAN", "starting_structure": "a measured one from the Crystallography Open Database"}, "values": {"drift_mobility_300K_cm2_per_V_s": 17, "weighted_mobility_300K_cm2_per_V_s": 67, "diffusion_coefficient_300K_cm2_per_s": 0.44, "momentum_relaxation_time_300K_fs": 15, "acoustic_branches_share_of_resistance_to_nearest_5_percent": 5, "conductivity_mass_300K_in_electron_masses": 1.6, "density_of_states_mass_of_all_valleys_300K_in_electron_masses": 2.5, "effective_density_of_states_300K_1e19_per_cm3": 10, "modelled_seebeck_coefficient_at_1e18_per_cm3_300K_microvolt_per_K": 580, "modelled_highest_power_factor_300K_microwatt_per_cm_K2": 9.0, "electronic_permittivity": 3.4, "static_permittivity": 16.5, "highest_phonon_energy_meV": 71}, "measured": ["The measured static permittivity is 11.8, at 283 K (quoted by Young and Frederikse, Journal of Physical and Chemical Reference Data, 1973).", "The measured electronic permittivity is 3.27 (quoted by Riemelmoser et al., Nature Communications, 2026).", "A static permittivity can change greatly with temperature where a phonon is soft."], "ground_state": {"method": "r²SCAN", "program": "our DFT code", "energy_above_hull_meV_per_atom": 0, "magnetic_order": "none"}, "notes_on_the_results": {"notes": ["The holes lie in one valley at Γ. The band's next maximum is 0.42 eV further from the gap, in three valleys at X. The band nearest the gap holds 74% of the holes, and the next bands hold the rest.", "The permittivities are PBEsol's, with its gap widened by 1.78 eV, as much as HSE06 widens it between PBEsol's edges. 1/ε∞ − 1/ε₀, together with the polar phonons' energy, sets how strongly those of long wavelength scatter. At shorter wavelengths the scattering keeps more of PBEsol's own screening.", "The Seebeck coefficient and the power factor are from a model with these carriers alone, in which the conductivity is a power of the energy, fitted to the Boltzmann equation's solution. The power factor is the highest within the doping that the model covers, at about 10²⁰ per cm³. The model leaves out scattering by dopants, screening by their carriers, and phonon drag. In our tests on 19 samples of seven crystals, within the doping that it covers, it gave 0.3 to 1.4 times the measured Seebeck coefficients, and typically 0.8 times. It gave 1.2 to 6 times four measured power factors. Whether a crystal with so wide a gap can be doped that far isn't calculated.", "With PBEsol's own bands (conductivity mass 1.6 mₑ) and electronic permittivity (3.9), the mobility would be about the same. With a third as many wavevectors for the carriers, the mobility changes by under 2%.", "The Fröhlich coupling constant is roughly 4, by the highest phonon alone, so the holes are polarons that are heavier than their bands say, and these lowest-order rates of scattering are rough.", "So large a static permittivity rests on soft harmonic phonons, in a functional that didn't relax the structure, and may be far off. Seven such crystals got 0.5 to 4.7 times their measured values, and typically 1.2 times."]}, "run_times": {"this_property": ["ABINIT, PBEsol search for band valleys with its ground state (2 atoms, bands with spin–orbit coupling): 2.0 min on 32 vCPUs (Intel Xeon).", "ABINIT, PBEsol DFPT electron–phonon coupling with its ground state and iterative Boltzmann mobilities (2 atoms, 5×5×5 q-mesh, k-meshes up to 46×46×46 near the band edge, bands with spin–orbit coupling): 24 min on 32 vCPUs (AMD EPYC)."]}}